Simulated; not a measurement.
{"formula": "C8H16FeN4Na2O4S2", "space_group": "P2_1/c", "property": "Mössbauer parameters", "of": {"nucleus": "57Fe"}, "method": {"name": "r²SCAN+rVV10", "program": "dft", "known_error": "In our tests its isomer shifts missed 37 measured ones by 0.07 mm/s on average, and its splittings were typically a quarter off, but far more in FeSi, FeP and FeSe and where d orbitals are nearly degenerate."}, "notes": ["The parameters are for atoms at rest. Velocities are for the γ ray of 14.41 keV. The splitting has the sign of eQVzz, for the excited level's tabulated quadrupole moment Q of +160 mb (Stone, IAEA, INDC(NDS)-0833, 2021).", "The isomer shift is against α-iron, at room temperature, from the density at the nucleus by a straight line that is fitted to the measured shifts of 37 sites.", "The remaining notes are on the crystal's structure and ground state.", "The gap in r²SCAN+rVV10 is typically 20 to 30% too narrow, by our tests."], "values": {"sites": {"Fe": {"isomer_shift_mm_per_s": -0.08, "quadrupole_splitting_mm_per_s": 2.0, "Vzz_1e21_V_per_m2": 12.0, "asymmetry": 0.12, "Vzz_axis": "at 87° to its shortest bond (to C)"}}}, "structure": {"cell": {"a": 6.697, "b": 8.435, "c": 14.067, "beta": 111.62}, "sites": [["Na", "2a", 0, 0, 0], ["Na", "2b", 0.5, 0, 0], ["Fe", "2c", 0, 0, 0.5], ["C", "4e", 0.0988, 0.175, 0.7265], ["C", "4e", 0.1613, 0.1744, 0.4829], ["C", "4e", 0.2304, 0.5823, 0.113], ["C", "4e", 0.3126, 0.5782, 0.8669], ["O", "4e", 0.1663, 0.6799, 0.4346], ["O", "4e", 0.3631, 0.5289, 0.6355], ["N", "4e", 0.2495, 0.2139, 0.9687], ["N", "4e", 0.3642, 0.6377, 0.1846], ["H", "4e", 0.0298, 0.252, 0.7686], ["H", "4e", 0.1364, 0.0593, 0.7631], ["H", "4e", 0.2419, 0.2271, 0.7198], ["H", "4e", 0.2733, 0.04, 0.3348], ["H", "4e", 0.3391, 0.6614, 0.8134], ["H", "4e", 0.3762, 0.6401, 0.656], ["H", "4e", 0.4531, 0.5746, 0.9372], ["H", "4e", 0.4478, 0.0306, 0.1966], ["S", "4e", 0.0994, 0.655, 0.8988]], "relaxed_in": "r²SCAN+rVV10", "starting_structure": "a measured one from the Crystallography Open Database"}, "ground_state": {"method": "r²SCAN+rVV10", "program": "dft", "energy_above_hull_meV_per_atom": 220, "magnetic_order": "none"}, "notes_on_the_results": {"notes": ["By Löwdin's projections, Fe's d orbitals hold 6.91 electrons, and dxy + dx²−y² − (dxz + dyz)/2 − dz² is +0.06, with z along the axis of Vzz. These counts move charge from anions to cations, so they compare only between sites with like neighbours, and to about 0.03 electron. A positive imbalance makes Vzz more positive, but uneven p orbitals, which aren't counted, often outweigh it.", "The remaining notes are on the crystal's structure and ground state.", "Its volume ends 6% smaller than in the measured structure from which it began. The calculation leaves out thermal and zero-point expansion."]}, "run_times": {"this_property": ["r²SCAN+rVV10 single point with electric field gradients (74 atoms, 60 k-points): 37 s on 16 vCPUs (AMD EPYC).", "r²SCAN+rVV10 single point (74 atoms, 60 k-points): 54 s on 16 vCPUs (AMD EPYC).", "Together these used 24 vCPU-minutes."]}}